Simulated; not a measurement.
{"formula": "Cd2BeO3", "space_group": "Cmc2_1", "property": "phonon spectrum", "method": {"name": "harmonic phonons by finite displacements in r²SCAN", "program": "The DFT code for the forces and phonopy 4.13 for the interpolation, with our own scripts for the force constants and sums", "known_error": "In our tests of r²SCAN on insulators without moments, the highest optical frequency at Γ, without any longitudinal shift, was typically 1.3% from the measured one (91 crystals) and the entropy at 298 K 1.2% (62), with nine in ten within about 6 and 4%, but one soft polar mode was 30% too low."}, "notes": ["The force constants are from frozen waves at 8 distinct wavevectors, on a superlattice that is at least 11 Å across.", "The LO–TO splitting is from Born charges and ε∞ found by perturbation theory with r²SCAN.", "The optical frequencies at Γ are without the shift of the longitudinal modes.", "The sums over the modes are given whether or not the crystal survives to each temperature, and leave out anharmonicity and thermal expansion.", "An instability between the calculated wavevectors could be missed, as could a weak one to a uniform strain.", "The Debye temperature is that of a Debye spectrum with the same mean frequency, and can lie far from the usual one, which rests on the sound waves.", "The dispersion's lines are in the reciprocal axes of the conventional cell, and run from Γ up to the wave that doubles the primitive cell. A point with * is interpolated, which is least sure for the lowest branches, and can make a real mode imaginary. At ζ = 0 the longitudinal modes have their shift for that direction.", "Wavevectors q are in the reciprocal axes of the conventional cell.", "The remaining notes are on the crystal's structure and ground state.", "The gap of an oxide of Zn, Cd, In or tetravalent Sn in r²SCAN is often half the real one."], "structure": {"cell": {"a": 10.066, "b": 5.78, "c": 4.972}, "sites": [["Cd", "8b", 0.1554, 0.186, 0], ["Be", "4a", 0, 0.3484, 0.4795], ["O", "4a", 0, 0.4127, 0.1562], ["O", "8b", 0.1367, 0.1936, 0.5453]], "relaxed_in": "r²SCAN", "starting_structure": "a calculated one from the Alexandria database"}, "values": {"has_imaginary_modes": false, "highest_frequency_cm-1": 823, "optical_frequencies_at_gamma_cm-1": [77, 90, 103, 112, 121, 124, 138, 145, 152, 218, 292, 292, 306, 334, 355, 368, 372, 403, 419, 440, 449, 457, 525, 535, 543, 544, 605, 631, 640, 691, 695, 726, 757], "highest_longitudinal_frequency_at_gamma_cm-1": 823, "frequencies_at_zone_boundary_cm-1": {"q = (0, 0, 1/2)": [31, 31, 70, 70, 84, 84, 107, 107, 146, 146, 150, 150, 281, 281, 317, 317, 332, 332, 366, 366, 441, 441, 448, 448, 481, 481, 510, 510, 594, 594, 633, 633, 701, 701, 786, 786], "q = (1, 0, 0)": [37, 65, 73, 83, 98, 98, 101, 119, 123, 141, 143, 147, 249, 298, 311, 329, 334, 342, 350, 376, 380, 435, 446, 453, 469, 514, 532, 538, 555, 610, 630, 691, 709, 727, 755, 768], "q = (1/2, 1/2, 0)": [47, 64, 75, 81, 86, 106, 112, 113, 132, 132, 136, 151, 260, 297, 303, 320, 327, 352, 356, 383, 387, 423, 444, 459, 459, 517, 525, 546, 549, 614, 657, 669, 691, 716, 726, 804], "q = (1/2, 1/2, 1/2)": [61, 61, 68, 68, 87, 87, 107, 107, 134, 134, 152, 152, 282, 282, 305, 305, 360, 360, 391, 391, 410, 410, 441, 441, 466, 466, 518, 518, 582, 582, 648, 648, 720, 720, 778, 778], "q = (1, 0, 1/2)": [64, 64, 75, 75, 82, 82, 114, 114, 124, 124, 156, 156, 295, 295, 305, 305, 354, 354, 368, 368, 412, 412, 441, 441, 494, 494, 497, 497, 581, 581, 677, 677, 706, 706, 778, 778]}, "dispersion_cm-1": {"(ζ, 0, 0)": {"ζ = 0": [0, 0, 0, 77, 90, 103, 112, 121, 124, 138, 145, 152, 218, 292, 306, 329, 354, 355, 368, 372, 419, 421, 440, 449, 457, 525, 535, 543, 544, 605, 631, 691, 695, 726, 757, 762], "ζ = 1/2*": [32, 42, 85, 90, 93, 96, 101, 110, 128, 133, 140, 148, 231, 299, 317, 318, 341, 358, 363, 364, 399, 437, 442, 443, 466, 524, 530, 541, 549, 607, 630, 693, 699, 726, 760, 763], "ζ = 1": [37, 65, 73, 83, 98, 98, 101, 119, 123, 141, 143, 147, 249, 298, 311, 329, 334, 342, 350, 376, 380, 435, 446, 453, 469, 514, 532, 538, 555, 610, 630, 691, 709, 727, 755, 768]}, "(0, ζ, 0)": {"ζ = 0": [0, 0, 0, 77, 90, 103, 112, 123, 124, 138, 145, 152, 218, 292, 306, 334, 344, 355, 372, 379, 403, 419, 440, 457, 457, 525, 535, 543, 545, 631, 640, 641, 691, 700, 726, 823], "ζ = 1/2*": [38, 53, 71, 79, 94, 104, 114, 122, 125, 132, 143, 154, 261, 292, 307, 318, 329, 348, 357, 382, 383, 428, 443, 456, 461, 517, 525, 544, 549, 625, 631, 686, 689, 715, 726, 804], "ζ = 1": [37, 65, 73, 83, 98, 98, 101, 119, 123, 141, 143, 147, 249, 298, 311, 329, 334, 342, 350, 376, 380, 435, 446, 453, 469, 514, 532, 538, 555, 610, 630, 691, 709, 727, 755, 768]}, "(0, 0, ζ)": {"ζ = 0": [0, 0, 0, 77, 91, 103, 112, 121, 124, 138, 146, 152, 292, 292, 306, 319, 334, 358, 368, 372, 403, 428, 440, 449, 457, 533, 535, 544, 556, 605, 631, 640, 695, 695, 757, 797], "ζ = 1/4*": [37, 46, 60, 74, 80, 97, 100, 115, 137, 140, 143, 153, 292, 293, 304, 319, 321, 355, 360, 365, 423, 424, 443, 458, 478, 507, 514, 529, 582, 597, 631, 638, 693, 708, 763, 799], "ζ = 1/2": [31, 31, 70, 70, 84, 84, 107, 107, 146, 146, 150, 150, 281, 281, 317, 317, 332, 332, 366, 366, 441, 441, 448, 448, 481, 481, 510, 510, 594, 594, 633, 633, 701, 701, 786, 786]}}, "density_of_states": {"bin_width_cm-1": 50, "percent_of_modes": [3, 13, 15, 3, 0, 6, 8, 10, 7, 7, 7, 4, 4, 4, 5, 5, 0]}, "mean_frequency_cm-1": 361, "mean_frequency_by_element_cm-1": {"Cd": 125, "Be": 626, "O": 431}, "debye_temperature_of_the_mean_frequency_K": 693, "widest_gap_cm-1": 54, "branch_groups": [{"branches": 12, "range_cm-1": [0, 164], "kinetic_energy_percent": {"Cd": 91}}, {"branches": 24, "range_cm-1": [218, 823], "kinetic_energy_percent": {"O": 71, "Be": 25}}], "zero_point_energy_meV_per_atom": 67.2, "vibrational_free_energy_meV_per_atom": {"50 K": 67, "100 K": 64, "200 K": 53, "298 K": 34, "600 K": -58, "1000 K": -236}, "vibrational_entropy_J_per_K_mol_atoms": {"50 K": 2.5, "100 K": 6.9, "200 K": 14.9, "298 K": 21.6, "600 K": 36.4, "1000 K": 48.5}, "isochoric_heat_capacity_J_per_K_mol_atoms": {"50 K": 4.5, "100 K": 8.5, "200 K": 14.9, "298 K": 18.8, "600 K": 23.0, "1000 K": 24.2}, "isochoric_specific_heat_at_298_K_J_per_g_K": 0.4, "mean_on_site_force_constant_N_per_m": {"Cd": 150, "Be": 221, "O": 196}, "rms_displacement_along_one_axis_at_298_K_Å": {"Cd": 0.097, "Be": 0.082, "O": 0.092}, "rms_displacement_along_one_axis_at_0_K_Å": {"Cd": 0.04, "Be": 0.059, "O": 0.056}, "rms_displacement_by_axis_at_298_K_Å": {"Cd": {"a": 0.093, "b": 0.095, "c": 0.103}, "Be": {"a": 0.088, "b": 0.08, "c": 0.079}, "O": {"a": 0.092, "b": 0.088, "c": 0.096}}}, "ground_state": {"method": "r²SCAN", "program": "dft", "energy_above_hull_meV_per_atom": 82, "magnetic_order": "none"}, "notes_on_the_results": {"notes": ["The zone's boundary is listed only where a wave doubles the cell. The softest mode there has 87% of its kinetic energy on Cd and 13% on O. Cd moves furthest."]}, "run_times": {"this_property": ["r²SCAN single point (12 atoms, 256 k-points): 23 s on 4 vCPUs (Intel Xeon).", "r²SCAN single point, 126 runs: from 7 s (12 atoms, 256 k-points) to 2.7 min (48 atoms, 64 k-points) on 16 vCPUs, summing to 93 min.", "r²SCAN DFPT permittivity and Born charges with their ground state (12 atoms, 160 k-points, further k-points of its own for the field's response): 65 s on 16 vCPUs (AMD EPYC).", "phonopy, phonon spectrum and thermal properties from given force constants (12 atoms): 9 s on 4 vCPUs (Intel Xeon).", "phonopy, phonon density of states from given force constants (12 atoms): 5 s on 4 vCPUs (Intel Xeon).", "phonopy, phonon dispersion from given force constants (12 atoms): 2 s on 4 vCPUs (Intel Xeon).", "Together these used 25 vCPU-hours."]}}